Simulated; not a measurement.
{"formula": "ZnMn2Se4", "space_group": "Fd-3m", "property": "magnetic ground state among collinear orders", "method": {"name": "r²SCAN", "program": "dft", "known_error": "On metals of V to Ni other than oxides and halides in our tests, it told rightly whether a magnet has a net moment or is an antiferromagnet in 82 of 96, made strong magnets' net moments 14% too large on average, and gave moments to 13 of 22 that have no magnetic order. Its competing phases and elements may have used one too. Put on one zero, their energies agreed within 0.13 meV per atom in nine of ten, but about one magnetic run in fifty ended in another state."}, "notes": ["The moments are spins alone, and a site's is that within a sphere whose radius is about 0.4 of its atom's shortest bond.", "The polarisation is averaged over about 0.1 eV.", "Without a U, r²SCAN can turn an insulating sulfide or selenide with moments into a metal, as r²SCAN did GaV₄S₈ in our tests, though most such metals had no gap in HSE06 either.", "r²SCAN can give a metal moments that are too large, or that the real one lacks, and can choose the wrong order."], "caution": "Some of these results are doubtful; see the notes after them.", "structure": {"origin_choice": 2, "cell": {"a": 10.656}, "sites": [["Zn", "8a", 0.125, 0.125, 0.125], ["Mn", "16d", 0.5, 0.5, 0.5], ["Se", "32e", 0.2578, 0.2578, 0.2578]], "relaxed_in": "r²SCAN", "starting_structure": "a calculated one from the Materials Project"}, "values": {"magnetic_order": "ferromagnetic", "kind_of_order_is_decided_in_this_method": true, "net_moment_μB_per_formula_unit": 8.0, "magnetisation_T": 0.62, "site_moments_μB": {"Zn": 0.03, "Mn": 3.97, "Se": -0.09}, "spin_polarisation_at_fermi_level_percent": 100, "whole_band_gap_of_the_insulating_spin_eV": 0.83, "list_of_orders": [{"order": "parallel spins", "energy_meV_per_magnetic_atom": 0}, {"order": "spins opposed in 1/4 of the Mn–Mn pairs at 3.77 Å and half at 6.53 Å", "energy_meV_per_magnetic_atom": 74}, {"order": "spins opposed in 2/3 of the Mn–Mn pairs at 3.77 Å and 2/3 at 6.53 Å", "energy_meV_per_magnetic_atom": 80}, {"order": "spins opposed in 1/3 of the Mn–Mn pairs at 3.77 Å and 2/3 at 6.53 Å", "energy_meV_per_magnetic_atom": 90}]}, "ground_state": {"method": "r²SCAN", "program": "dft", "energy_above_hull_meV_per_atom": 33}, "notes_on_the_results": {"notes": ["By their coarse meshes of k-points, the list's energies can be several meV off.", "This is the lowest state found from five collinear starts. The list's distances and energies, per Mn, are from rougher runs with fewer k-points, on the structure relaxed from parallel spins. With the two compared states relaxed and with the full k-points, the best other state lies 65 meV per Mn higher. The list leaves out further states, from +128 up.", "The Mn ions lie on a symmetry axis and, by a rough count from the net moment, may have their d level partly filled, and no run started from a Jahn–Teller distortion that alternates from ion to ion. So r²SCAN could have missed a gap that needs such a distortion, or an order of the orbitals or charges.", "It is a half-metal, with its gap in the minority spin."]}}